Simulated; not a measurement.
{"formula": "LaPuNBr3", "space_group": "C2/m", "property": "magnetic ordering temperature, exchange couplings and magnons", "method": {"name": "r²SCAN+rVV10 fit to collinear orders' energies, with a classical Monte Carlo", "program": "The DFT code and UppASD 6.0.2", "known_error": "Our tests had too few crystals with such spins to give its error."}, "notes": ["These values belong to the calculated collinear order, which may well not be the real one, and another order would have others.", "The couplings are from the energies of collinear orders, with the relaxed crystal held. 13 runs were made, in cells of up to 24 atoms. The k-meshes have 30 to 60 points.", "The Curie–Weiss temperature is much rougher than an ordering temperature, and can have the wrong sign where couplings compete.", "With the same couplings, quantum spins S would have mean-field and Curie–Weiss temperatures (S + 1)/S times as large as these classical ones.", "The remaining notes are on the crystal's structure and ground state.", "A partly filled 5f shell has several states in r²SCAN, and a calculation can end in one that is up to 0.1 eV per atom above the lowest, with another gap and another ranking of the magnetic orders.", "r²SCAN puts the filled 5f levels of plutonium too high and the empty ones too low, so the real gap may be much wider than r²SCAN's, as it was by 1.5 to 2 eV in our tests of three dioxides.", "With spin–orbit coupling a gap in r²SCAN+rVV10 is usually too narrow, so it needn't be nearer the real one than the gap without.", "r²SCAN+rVV10 can choose the wrong magnetic order, or give one to a crystal that really has none."], "caution": "Some of these results are doubtful; see the notes after them.", "values": {"neel_temperature_K": null}, "structure": {"cell": {"a": 16.71, "b": 4.079, "c": 11.07, "beta": 118.68}, "sites": [["La", "4i", 0.1325, 0, 0.2874], ["Pu", "4i", 0.4157, 0, 0.047], ["N", "4i", 0.4311, 0, 0.8536], ["Br", "4i", 0.0567, 0, 0.7394], ["Br", "4i", 0.2271, 0, 0.1134], ["Br", "4i", 0.3423, 0, 0.4842]], "relaxed_in": "r²SCAN+rVV10", "starting_structure": "a calculated one from the Open Quantum Materials Database"}, "ground_state": {"method": "r²SCAN+rVV10", "program": "dft", "energy_above_hull_meV_per_atom": 16, "magnetic_order": "antiferromagnetic"}, "notes_on_the_results": {"notes": ["The fit is too poor for any of the figures below to be given as a value. Such a misfit comes from couplings of more than two spins, from orbitals that are filled differently in different orders, or from longer couplings than could be fitted.", "They are fitted to E = −Σ J e·e over pairs of unit vectors, so a positive J favours parallel spins. There are 5 couplings, out to 9.0 Å, which take in those of longer bonds. Of the couplings, 4 are too small to tell from none, and taken as none. The fit misses the energies by 5.5 meV per spin, where those energies span 21 meV per spin. The spins are Pu 5.0 μB, by the orders' net moments. Spin–orbit coupling is left out, and the functional describes the f moments of Pu badly, so what follows may be far from the truth.", "The chief couplings in meV, each with the first atom's number of such neighbours and how their spins lie: Pu–Pu −4.86 (2 at 5.34 Å, opposed).", "All of one atom's couplings add up to: Pu +9.72 meV. In such a sum each counts as positive where it favours this order. In the model, parallel spins lie 9.7 meV per spin above this order, with the structure held.", "In the model this order is stable against every small turn, so no spiral, canting or other order lies lower.", "In a classical Monte Carlo (UppASD) it orders at 0.93 K, against 38 K in mean field. Its couplings of over a twentieth of the strongest join the spins only into chains. The Monte Carlo's figure then rests on what little holds the order together, and on the shape of the sample that was simulated, so it isn't given as a value. Whether and where the real crystal orders would also depend on quantum fluctuations and on the anisotropy, which is left out. The Curie–Weiss temperature is −38 K for these classical spins.", "Magnons, by UppASD's linear spin-wave theory without anisotropy: their band is 3.9 meV wide, and long waves travel at 2.4 km/s in the fastest direction. The long waves' speed in the slowest direction couldn't be settled.", "The remaining notes are on the crystal's structure and ground state.", "The crystal's strongest bonds, judged by their lengths, formed layers before its relaxation, and now form a three-dimensional network.", "The ground state's moments on plutonium are the spins alone, without the orbital moments that spin–orbit coupling brings. The real moments on plutonium, and their order, may be quite different, or they may vanish."]}, "run_times": {"this_property": ["r²SCAN+rVV10 single point, 13 runs (spin-polarised): from 80 s (24 atoms, 30 k-points) to 29 min (24 atoms, 36 k-points) on 16 vCPUs, summing to 2.0 h.", "UppASD, classical Heisenberg Monte Carlo temperature scan with the model's ground state and spin waves (4 spins and 4 couplings per cell, supercells of some thousands of spins): 18 s on 16 vCPUs (Intel Xeon).", "Together these used 31 vCPU-hours."]}}